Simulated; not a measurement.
{"formula": "HfZrPt6", "space_group": "P4/mmm", "property": "orbital make-up of the electronic states", "method": {"name": "r²SCAN, with Löwdin's projections of the states", "program": "our DFT code", "known_error": "In our tests on 61 crystals, our DFT code and VASP agreed within 0.05 eV on a centre and 1 point on a share nine times in ten, but another choice of orbitals often changes a share by 10 to 60% of itself, and typically moves a centre by 0.1 eV, or by 0.3 for an early metal's d and 0.7 for a metal's p."}, "notes": ["Our DFT code projects the states on free atoms' orbitals, made orthogonal by Löwdin's method, and our own script averages over energy, so counts and shares are approximate.", "A shell's centre is the mean energy of the middle 80% of its filled states, over all its element's atoms, and its marks are the means around their 10% and 90% points. Its count includes its share of the bonds, so a formally empty shell has one too.", "Energies are from the Fermi level, and states are counted down to −12 eV, or −17 for Hf 5d and Zr 4d. A shell may have gaps between its marks, so its centre is a mean and needn't be a level. Weight in a distant band can pull a mark far out, and the centre too.", "Densities of states are of both spins, and are converged to about 5%, except beside narrow peaks and in dips. Those at the Fermi level are averaged over about 0.1 eV, so beside a steep edge they take in its tail.", "These states are calculated without spin–orbit coupling, which would split Hf 5d and Pt 5d."], "caution": "Some of these results are doubtful; see the notes after them.", "structure": {"cell": {"a": 4.015, "c": 8.027}, "sites": [["Hf", "1a", 0, 0, 0], ["Zr", "1b", 0, 0, 0.5], ["Pt", "1c", 0.5, 0.5, 0], ["Pt", "1d", 0.5, 0.5, 0.5], ["Pt", "4i", 0, 0.5, 0.249]], "relaxed_in": "r²SCAN", "starting_structure": "a calculated one from the Alexandria database"}, "values": {"filled_shells": {"Hf 5d": {"electrons_per_atom": 2.9, "centre_eV": -4.8, "lower_mark_eV": -7.3, "upper_mark_eV": -2.1}, "Zr 4d": {"electrons_per_atom": 2.9, "centre_eV": -4.67, "lower_mark_eV": -7.2, "upper_mark_eV": -2.0}, "Pt 5d": {"electrons_per_atom": 8.9, "centre_eV": -4.49, "lower_mark_eV": -6.7, "upper_mark_eV": -2.1}}, "states_at_the_fermi_level_per_eV_per_atom": 0.062, "mean_states_per_eV_per_atom_in_ranges_from_the_fermi_level": {"−1.5 to 0 eV": 0.27, "−0.3 to 0 eV": 0.039, "0 to 0.3 eV": 0.19, "0 to 1.5 eV": 1.1}, "shares_at_the_fermi_level_percent": {"Pt 5d": 25, "Zr 4d": 16, "Hf 5d": 9, "the rest": 50}, "states_at_the_fermi_level_per_eV_per_atom_of_its_element": {"Hf 5d": 0.043, "Zr 4d": 0.079, "Pt 5d": 0.02}}, "ground_state": {"method": "r²SCAN", "program": "our DFT code", "energy_above_hull_meV_per_atom": 10, "magnetic_order": "none"}, "notes_on_the_results": {"notes": ["Within 1.5 eV of the Fermi level the density of states, per eV and atom and averaged over about 0.1 eV, is highest (1.68) at +1.15 eV. It stays above half of that from +0.38 to +1.48 eV. Within 1.5 eV of the Fermi level it is lowest (0.025) at −0.45 eV.", "The rest of the states lies in shells that aren't named, such as most elements' outer s, or in no orbital, as between the atoms. At the Fermi level it is so large that the named shells are a poor description. Most metals' empty p shells aren't projected on, so their neighbours' counts and shares take in part of that weight."]}, "run_times": {"this_property": ["Our DFT code, r²SCAN single point with density of states (8 atoms, 405 k-points, 2,048-point k-mesh for the density of states): 48 s on 4 vCPUs (AMD EPYC)."]}}